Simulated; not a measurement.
{"formula": "Pb0.636Zn0.364S", "space_group": "Fm-3m", "property": "random alloy", "of": {"alloy": "Pb1-xZnxS", "x": 0.364}, "method": {"name": "r²SCAN+rVV10 on a special quasirandom cell of 110 atoms, at 0 K and without the entropy of mixing; the gap is HSE06's without spin–orbit coupling, self-consistent on one k-point, plus what a dense mesh adds in the end members, and with degenerate band edges averaged", "program": "The DFT code, and icet 4.0 for the arrangement", "known_error": "We have no test on such alloys, and in our tests on seven alloys with a gap and no moments, whose interaction parameters were between 0 and 0.25 eV, those lay 0.03 eV from measured or fitted values on average, usually above."}, "notes": ["The distances are means over each shared site's 6 nearest atoms in the structure that is given, and leave out any bond that the cell has formed since.", "The formation energy is relative to fcc Pb, hcp Zn and orthorhombic S₈.", "Our list of phases has no other structure of this formula, so none was compared."], "caution": "Some of these results are doubtful; see the notes after them.", "values": {"band_gap_eV": null, "end_members_gaps_in_this_structure_eV": {"PbS": 0.8, "ZnS": 0.73}, "mixing_energy_meV_per_atom": 25.6, "interaction_parameter_eV_per_shared_site": 0.221, "formation_energy_eV_per_atom": -0.654, "density_g_per_cm3": 6.49, "volume_Å3_per_atom": 24.0, "volume_above_vegards_law_percent": 8.7, "mean_lengths_of_the_given_structures_bonds_Å": {"Pb–S": 3.02, "Zn–S": 2.83}}, "structure": {"cell": {"a": 5.772}, "sites": [[{"Pb": 0.636, "Zn": 0.364}, "4a", 0, 0, 0], ["S", "4b", 0.5, 0.5, 0.5]], "relaxed_in": "r²SCAN+rVV10", "starting_structure": "one between the relaxed PbS and ZnS, both begun in the structure of PbS, which is a measured one from the Crystallography Open Database"}, "ground_state": {"method": "r²SCAN+rVV10", "program": "dft", "energy_above_hull_meV_per_atom": 127}, "notes_on_the_results": {"notes": ["The cell didn't keep the structure that is given, since its atoms moved up to 1.4 Å from their sites, so its values are those of a distorted form.", "Its gap in HSE06 has no value. Taken as they stand, this cell's levels give 1.92 eV, but that is 1.1 eV above the line between the end members' gaps, which may come from a distortion that they weren't free to make, or from so small a cell's lack of the clusters that would narrow it.", "By a learned potential, ZnS would distort in this structure and gain 75 meV per atom. Its energy and volume leave that out, while the alloy's cell was free to distort, so the mixing energy may be too low, and the departure from Vegard's law may be the distortion's.", "Among measured and predicted phases the hull is of PbS (Fm-3m) and ZnS (F-43m), and lies 101 meV per atom below the end members in this structure, from which the mixing energy is taken.", "Two Zn atoms in the cell lie only 2.89 Å apart, against 3.61 for the nearest two of Pb, so its values may be those of bonded pairs.", "The structure is the supercell's average, in PbS's symmetry, and the atoms lie up to 1.41 Å from its sites. A learned potential took the relaxation's first steps, and DFT finished it."]}, "run_times": {"this_property": ["r²SCAN+rVV10 single point, 11 runs (2 atoms): from 3 s (6×6×6 k-mesh) to 8 s (440 k-points) on 4 vCPUs, summing to 57 s.", "r²SCAN+rVV10 relaxation, 5 runs (2 atoms): from 5 s (7×7×7 k-mesh, 5 steps) to 7 s (6×6×6 k-mesh, 5 steps) on 4 vCPUs, summing to 30 s.", "r²SCAN+rVV10 relaxation (110 atoms, 2×2×2 k-mesh, 6 steps): 2.3 min on 16 vCPUs (AMD EPYC).", "r²SCAN+rVV10 single point with band energies, 7 runs (2 atoms): from 3 s (432 k-points, bands at 12 k-points) to 9 s (432 k-points, bands at 97 k-points) on 4 vCPUs, summing to 41 s.", "r²SCAN+rVV10 single point with band energies (110 atoms, 1 k-point, bands at 4 k-points): 36 s on 16 vCPUs (AMD EPYC).", "r²SCAN+rVV10+SOC single point with band energies, 4 runs (2 atoms): from 3 s (6×6×6 k-mesh, bands at 7 k-points) to 7 s (55 k-points, bands at 3 k-points) on 4 vCPUs, summing to 23 s.", "r²SCAN+rVV10+SOC single point with band energies (110 atoms, 1 k-point, bands at 1 k-point): 1.8 min on 16 vCPUs (AMD EPYC).", "The learned potential PET-MAD, first guess at the structure, which DFT may not use (2 atoms): 12 s on 4 vCPUs (Intel Xeon).", "The learned potential PET-MAD, relaxations of the shaken end members, with the choice of their supercell (110 atoms): 89 s on 4 vCPUs (Intel Xeon).", "HSE06 single point with band energies, 4 runs (2 atoms, bands at 3 k-points): from 7 s (7×7×7 k-mesh) to 9 s (55 k-points) on 16 vCPUs (AMD EPYC), summing to 30 s.", "icet and the learned potential PET-MAD, search for a special quasirandom structure, and its relaxation to start DFT from (110 atoms): 1.8 min on 4 vCPUs (Intel Xeon).", "HSE06 single point with unfolded bands (110 atoms, 1 k-point, bands at 1 k-point): 17 min on 32 vCPUs (AMD EPYC).", "Together these used 11 vCPU-hours.", "Of these, the runs added for a random alloy's supercell (methods run: r²SCAN+rVV10, a learned potential, HSE06, r²SCAN+rVV10+SOC) used 11 vCPU-hours.", "A calculation may also rest on runs that weren't added for it.", "Its runs, timed or not, include those on its pure end members."]}}